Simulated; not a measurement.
{"formula": "YPd2O4", "space_group": "I4_1/a", "property": "surface energy and work function", "of": {"face": "(2 1 1)", "terminations": ["Pd, with 2 O at 0.74 Å beneath it as cut", "2 O, with YO at 0.18 Å beneath it as cut"]}, "method": {"name": "r²SCAN on a slab", "program": "dft", "known_error": "In our r²SCAN tests, work functions were 0.2 eV too low on average and up to 0.7 (37 faces of 16 crystals), and five elements' mean surface energies within 21% of measurement; compounds' are untested."}, "notes": ["The surface stress is rough: in our test on one face of a metal, it went from 0.8 to 1.9 N/m with the mesh and the thickness.", "The cut breaks 9.0 Y–O (2.32 to 2.43 Å) and 6.0 Pd–O (2.00 to 2.01 Å) bonds per nm², for the two new faces together.", "The slab's two sides differ, so its energy and stress are their means, and any pair of numbers is in the order of the terminations.", "The slab is bare and stoichiometric. A learned potential (PET-OMat) chose its cut and starting positions, from which r²SCAN relaxed it, with its middle held. A reconstruction may have been missed, and no other thickness was tried."], "values": {"mean_surface_energy_J_per_m2": 1.49, "work_function_eV": [4.7, 5.32], "mean_tensile_surface_stress_averaged_over_directions_N_per_m": 1.5, "outer_atoms_move_out_from_slab_middle_A": [{"Pd": -0.24}, {"O": -0.05}]}, "structure": {"origin_choice": 2, "cell": {"a": 5.746, "c": 10.009}, "sites": [["Y", "4a", 0, 0.25, 0.125], ["Pd", "8d", 0, 0, 0.5], ["O", "16f", 0.1557, 0.0596, 0.3229]], "relaxed_in": "r²SCAN", "starting_structure": "a calculated one from the Materials Project", "slab": {"atoms": 70, "thickness_A": 12.4, "surface_cell": {"a": 6.45, "b": 10.37, "gamma": 96.8}}}, "ground_state": {"method": "r²SCAN", "program": "dft", "energy_above_hull_meV_per_atom": 0, "magnetic_order": "none"}, "run_times": {"this_property": ["The learned potential PET-OMat, first guess at the structure, which DFT may not use (14 atoms): 8 s on 4 vCPUs (Intel Xeon).", "The learned potential PET-OMat, screening and relaxations of candidate slabs, 3 runs (at most 112 atoms): from 2.6 min (1 face) to 5.9 min (12 faces) on 16 vCPUs (AMD EPYC), summing to 12 min.", "r²SCAN relaxation in a fixed cell, 3 runs (cell with vacuum): from 96 s (42 atoms, 42 k-points, 6 steps) to 3.1 min (84 atoms, 28 k-points, 6 steps) on 16 vCPUs (AMD EPYC), summing to 7.3 min.", "r²SCAN single point, 6 runs: from 38 s (14 atoms, 1,260 k-points) to 3.1 min (70 atoms, 54 k-points, cell with vacuum) on 16 vCPUs (AMD EPYC), summing to 11 min.", "Together these used 7.9 vCPU-hours.", "These runs were for 3 cuts of its faces together."]}}